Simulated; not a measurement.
{"material": "amorphous Zn₀.₈Si₀.₂O₀.₈₇N₀.₂₂ on GaN", "family": "amorphous insulators on GaN and silicon carbide", "design": {"channel": "GaN", "host": "Zn", "guest": "Si", "share": 0.2, "nitrogen": 0.2}, "what": "one cell of amorphous Zn₀.₈Si₀.₂O₀.₈₇N₀.₂₂", "formula": "Zn52N14O57Si13", "method": "Quenched from the melt with the learned potential PET-MAD, which also gave the vibrations, and relaxed with its cell in r²SCAN (our DFT code). The gap with vibrations is from one snapshot, so its difference from the gap at rest is noisy. A gap is at Γ. It passes over one filled level for every 20 anions, and up to as many empty ones that are spread over fewer than ten atoms. The optical permittivity is from r²SCAN in VASP.", "check_against_measurements": {"summary": "Barriers for holes were compared with 18 photoemission values from three groups, mostly of simple oxides on GaN. A change of insulator within one group's values was 0.63 eV off, against 1.03 eV for predicting no change, but among the metal oxides alone it was hardly better than predicting no change. Barriers for electrons failed the same check (1.6 eV off, no better than no change), and oxynitrides, the interface's own dipole and the other properties are unchecked.", "properties": {"barrier for holes": {"bar": "missed, with an error in a change of 0.63 eV, where 0.5 was allowed and predicting no change gives 1.03", "least_change_taken_as_resolved": "0.65 eV"}}, "failed": {"barrier for electrons": "an error in a change of 1.63 eV, against a bar of 0.50 and 1.60 for predicting no change"}}, "known_limit": "Against 12 measured cases on GaN and SiC, ten of this method's conduction edges were within about 0.8 eV, as often high as low. MgO's was about 3 eV too low, and that of an oxide of Al and Ti 1.5 eV too high. So a change in the barrier for electrons between insulators was no better than predicting none.", "caveats": ["By our own rule, a cell is partly crystallised if its cations' strongest Bragg peak is over half a perfect crystal's. Glassy ones have 0.15 to 0.4 of it, and some lie between.", "The hybrid's gaps of these glasses can miss those of real films by about 2 eV either way. Silica's is 9.9 eV against a measured 8.9 (Afanas'ev and Stesmans, 2000), and MgO's barriers on GaN are 2.3 eV for holes and 0.1 for electrons, against a measured 1.2 and 2.8 (Supardan and colleagues, 2019)."], "quench_ps": 15.6, "partly_crystallised": false, "density_g_cm3": 4.524, "optical_permittivity_zz": 3.847, "gap_ev": {"r2scan": 1.607, "hse06": 2.662, "dielectric_dependent_pbe0": 3.473, "dielectric_dependent_pbe0_with_vibrations": 3.23}, "cations": {"Si": {"anions_around": 4.0, "median_bond_angstrom": 1.645}, "Zn": {"anions_around": 3.673, "median_bond_angstrom": 1.98}}, "largest_force_left_ev_angstrom": 0.04, "structure_from_learned_potential": {"lattice_angstrom": [[12.209, 0.0, 0.0], [0.0, 12.209, 0.0], [0.0, 0.0, 12.209]], "sites_fractional": [["Zn", 0.2901, 0.4705, 0.8052], ["Zn", 0.7393, 0.533, 0.8152], ["Si", 0.8907, 0.9825, 0.4949], ["O", 0.7719, 0.9262, 0.474], ["Zn", 0.6538, 0.3914, 0.392], ["Si", 0.624, 0.6202, 0.6087], ["Zn", 0.5456, 0.1742, 0.0063], ["O", 0.9793, 0.5222, 0.6804], ["N", 0.6469, 0.3565, 0.7614], ["O", 0.8503, 0.1765, 0.8258], ["Zn", 0.4843, 0.2698, 0.2136], ["O", 0.6233, 0.556, 0.9155], ["O", 0.3184, 0.8798, 0.0763], ["O", 0.5482, 0.9222, 0.6717], ["Zn", 0.0082, 0.393, 0.3098], ["Zn", 0.8865, 0.6542, 0.6611], ["O", 0.1109, 0.1324, 0.3516], ["Si", 0.3554, 0.2185, 0.5384], ["Zn", 0.635, 0.9282, 0.0638], ["O", 0.2487, 0.4511, 0.0816], ["Zn", 0.8882, 0.5764, 0.9965], ["Si", 0.0743, 0.7964, 0.2105], ["N", 0.5682, 0.7943, 0.0644], ["Zn", 0.2614, 0.1395, 0.3072], ["O", 0.8498, 0.4439, 0.8916], ["Zn", 0.9368, 0.0987, 0.7257], ["Zn", 0.2125, 0.4419, 0.4825], ["Si", 0.9323, 0.2604, 0.1044], ["O", 0.9615, 0.9511, 0.7656], ["Zn", 0.7397, 0.1161, 0.1584], ["O", 0.9389, 0.2495, 0.3851], ["O", 0.8855, 0.0906, 0.5729], ["O", 0.4589, 0.1698, 0.6104], ["O", 0.5229, 0.6505, 0.3214], ["Zn", 0.4317, 0.0196, 0.6596], ["O", 0.1402, 0.0487, 0.0344], ["N", 0.9813, 0.8862, 0.543], ["O", 0.4108, 0.0702, 0.9902], ["Zn", 0.099, 0.1516, 0.9144], ["Zn", 0.2394, 0.3674, 0.2135], ["O", 0.4914, 0.5803, 0.111], ["Zn", 0.0342, 0.7195, 0.8773], ["O", 0.6276, 0.1889, 0.2497], ["Zn", 0.0107, 0.0106, 0.1249], ["O", 0.1668, 0.8932, 0.2239], ["N", 0.3202, 0.5551, 0.46], ["Si", 0.0255, 0.8751, 0.6819], ["Zn", 0.4533, 0.4616, 0.4732], ["O", 0.6257, 0.7343, 0.5363], ["O", 0.355, 0.35, 0.5438], ["Zn", 0.7625, 0.1183, 0.9249], ["Zn", 0.0944, 0.54, 0.7831], ["O", 0.4174, 0.472, 0.8846], ["O", 0.1655, 0.791, 0.9057], ["O", 0.0128, 0.7976, 0.3298], ["Zn", 0.4811, 0.7884, 0.703], ["Zn", 0.7974, 0.3179, 0.798], ["Zn", 0.4376, 0.823, 0.9858], ["O", 0.5163, 0.6312, 0.6893], ["Si", 0.9637, 0.4248, 0.5921], ["Zn", 0.6953, 0.4194, 0.6207], ["Zn", 0.0033, 0.4022, 0.9091], ["O", 0.8016, 0.257, 0.0723], ["Si", 0.2999, 0.8872, 0.2081], ["O", 0.754, 0.9254, 0.1925], ["N", 0.6642, 0.0704, 0.0232], ["O", 0.9227, 0.029, 0.3722], ["Si", 0.9793, 0.1387, 0.3201], ["N", 0.0373, 0.5744, 0.9415], ["O", 0.0127, 0.2603, 0.9945], ["Zn", 0.6412, 0.6502, 0.0417], ["O", 0.9683, 0.5477, 0.2987], ["O", 0.9874, 0.6711, 0.4916], ["Zn", 0.82, 0.5548, 0.2177], ["Si", 0.2492, 0.8611, 0.572], ["O", 0.5752, 0.9968, 0.4152], ["Zn", 0.423, 0.4547, 0.0482], ["Si", 0.37, 0.1343, 0.879], ["O", 0.0863, 0.1542, 0.7593], ["N", 0.6064, 0.509, 0.5146], ["O", 0.1293, 0.6855, 0.1738], ["Zn", 0.288, 0.1157, 0.082], ["O", 0.9011, 0.4787, 0.4844], ["N", 0.1527, 0.3898, 0.8247], ["O", 0.6857, 0.2654, 0.4833], ["O", 0.4719, 0.2108, 0.8457], ["Zn", 0.1931, 0.0567, 0.6933], ["Zn", 0.5001, 0.7336, 0.1898], ["Zn", 0.8287, 0.7951, 0.1437], ["O", 0.9606, 0.3734, 0.1638], ["O", 0.2631, 0.2028, 0.9295], ["O", 0.2363, 0.6053, 0.7372], ["O", 0.3289, 0.9592, 0.5296], ["Zn", 0.3057, 0.6154, 0.5983], ["Zn", 0.6132, 0.153, 0.4033], ["O", 0.9849, 0.8541, 0.1258], ["N", 0.165, 0.9001, 0.6758], ["Zn", 0.6509, 0.6386, 0.406], ["Zn", 0.6805, 0.3431, 0.1317], ["Zn", 0.2202, 0.3513, 0.9631], ["Zn", 0.1137, 0.244, 0.4683], ["O", 0.3309, 0.0524, 0.7821], ["O", 0.3212, 0.2303, 0.1874], ["Zn", 0.5691, 0.3903, 0.9007], ["Zn", 0.188, 0.9109, 0.9872], ["Zn", 0.139, 0.2944, 0.6981], ["O", 0.7034, 0.4496, 0.2489], ["O", 0.1746, 0.7973, 0.4772], ["O", 0.999, 0.7474, 0.7224], ["Zn", 0.7008, 0.9423, 0.3317], ["O", 0.868, 0.3383, 0.6337], ["Zn", 0.2603, 0.7622, 0.7862], ["O", 0.496, 0.3852, 0.3274], ["Zn", 0.1375, 0.5792, 0.0646], ["Zn", 0.5459, 0.2537, 0.7089], ["O", 0.1625, 0.3639, 0.3443], ["Si", 0.9141, 0.5902, 0.4112], ["Zn", 0.4902, 0.6122, 0.8495], ["Zn", 0.3605, 0.665, 0.3648], ["N", 0.7954, 0.6509, 0.0941], ["O", 0.2338, 0.179, 0.5844], ["Zn", 0.6346, 0.8947, 0.5477], ["O", 0.3605, 0.7864, 0.2683], ["N", 0.5367, 0.3287, 0.0577], ["Zn", 0.418, 0.0034, 0.4039], ["O", 0.8015, 0.6459, 0.3709], ["Zn", 0.8361, 0.2322, 0.5131], ["N", 0.9467, 0.1403, 0.1836], ["Si", 0.0413, 0.7912, 0.4588], ["O", 0.334, 0.7715, 0.625], ["N", 0.0878, 0.3673, 0.5639], ["N", 0.7451, 0.5951, 0.6735], ["O", 0.3429, 0.0027, 0.2594], ["O", 0.4116, 0.756, 0.8486], ["O", 0.3759, 0.1656, 0.4164], ["Zn", 0.5421, 0.5086, 0.2391]]}, "structure_after_r2scan": {"lattice_angstrom": [[11.804, -0.019, 0.04], [-0.019, 12.305, -0.104], [0.04, -0.104, 12.315]], "sites_fractional": [["Zn", 0.3091, 0.4295, 0.7337], ["Zn", 0.7257, 0.5193, 0.8082], ["Si", 0.8921, 0.9792, 0.4886], ["O", 0.7646, 0.9344, 0.4706], ["Zn", 0.6607, 0.3479, 0.351], ["Si", 0.6172, 0.6272, 0.6182], ["Zn", 0.5481, 0.1761, 0.0167], ["O", 0.9732, 0.5219, 0.6869], ["N", 0.6437, 0.3646, 0.754], ["O", 0.8014, 0.1632, 0.7959], ["Zn", 0.4806, 0.2826, 0.2082], ["O", 0.6073, 0.5474, 0.9167], ["O", 0.3193, 0.8725, 0.0831], ["O", 0.5534, 0.9247, 0.6834], ["Zn", 0.0064, 0.3787, 0.3146], ["Zn", 0.8802, 0.6557, 0.6763], ["O", 0.118, 0.1405, 0.3526], ["Si", 0.3642, 0.2305, 0.5567], ["Zn", 0.6456, 0.9392, 0.0754], ["O", 0.255, 0.4558, 0.0745], ["Zn", 0.8901, 0.5732, 0.9877], ["Si", 0.0745, 0.794, 0.2083], ["N", 0.5813, 0.8013, 0.0681], ["Zn", 0.2801, 0.1549, 0.3187], ["O", 0.8447, 0.4358, 0.8926], ["Zn", 0.9233, 0.0923, 0.724], ["Zn", 0.1974, 0.4688, 0.475], ["Si", 0.9533, 0.2554, 0.1075], ["O", 0.9334, 0.9429, 0.754], ["Zn", 0.752, 0.147, 0.1739], ["O", 0.928, 0.2449, 0.3779], ["O", 0.8933, 0.0888, 0.5649], ["O", 0.4666, 0.1638, 0.617], ["O", 0.5274, 0.6634, 0.3244], ["Zn", 0.4292, 0.0145, 0.6559], ["O", 0.1421, 0.0486, 0.0292], ["N", 0.9704, 0.873, 0.5362], ["O", 0.4092, 0.0671, 0.9951], ["Zn", 0.1078, 0.1589, 0.9112], ["Zn", 0.2122, 0.3639, 0.1959], ["O", 0.4912, 0.5889, 0.1174], ["Zn", 0.0352, 0.7157, 0.8715], ["O", 0.6241, 0.2019, 0.2694], ["Zn", 0.0112, 0.0026, 0.1232], ["O", 0.1628, 0.8968, 0.2279], ["N", 0.3218, 0.5639, 0.4599], ["Si", 0.0138, 0.874, 0.6754], ["Zn", 0.4543, 0.4674, 0.4681], ["O", 0.6144, 0.7374, 0.542], ["O", 0.3731, 0.3592, 0.594], ["Zn", 0.7523, 0.112, 0.9201], ["Zn", 0.1074, 0.5334, 0.7785], ["O", 0.3984, 0.4475, 0.8726], ["O", 0.1657, 0.7988, 0.8944], ["O", 0.0122, 0.7881, 0.3267], ["Zn", 0.487, 0.795, 0.7252], ["Zn", 0.7999, 0.3175, 0.7854], ["Zn", 0.4439, 0.8164, 0.9942], ["O", 0.4956, 0.6339, 0.6893], ["Si", 0.9586, 0.4275, 0.5949], ["Zn", 0.6554, 0.3972, 0.5992], ["Zn", 0.005, 0.3937, 0.8975], ["O", 0.8214, 0.292, 0.117], ["Si", 0.2993, 0.8972, 0.211], ["O", 0.7555, 0.9178, 0.201], ["N", 0.6782, 0.0844, 0.045], ["O", 0.932, 0.0227, 0.3683], ["Si", 0.9829, 0.135, 0.3191], ["N", 0.0442, 0.5729, 0.9342], ["O", 0.9903, 0.2456, 0.9796], ["Zn", 0.6381, 0.6483, 0.0352], ["O", 0.9602, 0.526, 0.3017], ["O", 0.0023, 0.6568, 0.4833], ["Zn", 0.8179, 0.5648, 0.2185], ["Si", 0.2434, 0.8636, 0.5775], ["O", 0.5625, 0.9953, 0.4172], ["Zn", 0.4252, 0.4628, 0.0526], ["Si", 0.3749, 0.1289, 0.8827], ["O", 0.0728, 0.1545, 0.7589], ["N", 0.6024, 0.5205, 0.5238], ["O", 0.1371, 0.686, 0.1705], ["Zn", 0.2824, 0.1248, 0.0839], ["O", 0.8853, 0.4805, 0.4944], ["N", 0.1529, 0.3829, 0.814], ["O", 0.6749, 0.2685, 0.4869], ["O", 0.4904, 0.194, 0.8534], ["Zn", 0.1879, 0.0642, 0.693], ["Zn", 0.5212, 0.744, 0.1969], ["Zn", 0.822, 0.7895, 0.1443], ["O", 0.0418, 0.3403, 0.1626], ["O", 0.2715, 0.2095, 0.928], ["O", 0.2561, 0.5858, 0.73], ["O", 0.3313, 0.9547, 0.5291], ["Zn", 0.3431, 0.6261, 0.5998], ["Zn", 0.5658, 0.1564, 0.4169], ["O", 0.9848, 0.8477, 0.1225], ["N", 0.1506, 0.9164, 0.6661], ["Zn", 0.6522, 0.6334, 0.4173], ["Zn", 0.6851, 0.3724, 0.1077], ["Zn", 0.2526, 0.3732, 0.9358], ["Zn", 0.1235, 0.2568, 0.4628], ["O", 0.3299, 0.0523, 0.7837], ["O", 0.318, 0.2362, 0.1877], ["Zn", 0.5568, 0.3833, 0.894], ["Zn", 0.1981, 0.9128, 0.9819], ["Zn", 0.1244, 0.2903, 0.6898], ["O", 0.7005, 0.4566, 0.2445], ["O", 0.1781, 0.7951, 0.4785], ["O", 0.0048, 0.7464, 0.7176], ["Zn", 0.6896, 0.9472, 0.3316], ["O", 0.8763, 0.3283, 0.6356], ["Zn", 0.2639, 0.7362, 0.7918], ["O", 0.4938, 0.3927, 0.3267], ["Zn", 0.1445, 0.5801, 0.0584], ["Zn", 0.5592, 0.2394, 0.7183], ["O", 0.1716, 0.3697, 0.3477], ["Si", 0.9125, 0.5813, 0.4138], ["Zn", 0.4698, 0.5937, 0.8455], ["Zn", 0.3623, 0.675, 0.3662], ["N", 0.7963, 0.6459, 0.0895], ["O", 0.2363, 0.1875, 0.5877], ["Zn", 0.6373, 0.8934, 0.5561], ["O", 0.3682, 0.8133, 0.2897], ["N", 0.5363, 0.3344, 0.0552], ["Zn", 0.4114, 0.952, 0.3928], ["O", 0.8046, 0.6483, 0.3718], ["Zn", 0.8313, 0.2268, 0.5152], ["N", 0.9474, 0.1337, 0.1828], ["Si", 0.0413, 0.7817, 0.4548], ["O", 0.3269, 0.7811, 0.6434], ["N", 0.088, 0.378, 0.5581], ["N", 0.7298, 0.6267, 0.7], ["O", 0.3426, 0.0152, 0.2571], ["O", 0.4151, 0.7464, 0.8608], ["O", 0.3915, 0.1989, 0.4291], ["Zn", 0.5398, 0.5193, 0.2471]]}, "run_times": ["r²SCAN and HSE06 on the channel's crystal in our DFT code (4 atoms): 11 s on 16 vCPUs (Intel Xeon).", "melt, quench and vibrations of the glass with PET-MAD, 6 runs (136 atoms): 2,108 to 3,114 s each on 4 vCPUs (AMD EPYC, Intel Xeon).", "r²SCAN relaxation of the glass in our DFT code, 6 runs (136 atoms): 397 to 1,046 s each on 16 vCPUs (AMD EPYC, Intel Xeon).", "levels of the glass in our DFT code, once with HSE06 and twice with dielectric-dependent PBE0, 6 runs (136 atoms): 532 to 1,501 s each on 16 vCPUs (AMD EPYC, Intel Xeon).", "melt and quench of the insulator on the channel with PET-MAD, 10 runs (323 atoms): 772 to 1,917 s each on 16 vCPUs (AMD EPYC, Intel Xeon).", "r²SCAN relaxation of the stack in our DFT code, 10 runs (413 atoms): 379 to 1,086 s each on 16 vCPUs (AMD EPYC, Intel Xeon)."]}